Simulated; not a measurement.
{"formula": "Mg2PtAg", "space_group": "Pmmm", "property": "plasma frequency and Fermi velocity", "method": {"name": "r²SCAN", "program": "The DFT code and BoltzTraP2 26.3.1", "known_error": "In our tests on 28 metals, its plasma frequencies missed the measured ones by 13% in the median and were mostly too high, most of all in the magnets Fe and FeSn, at 1.7 and 2.6 times the measured."}, "notes": ["BoltzTraP2 interpolated the bands from 1265 irreducible k-points. The sums over the Fermi surface are at 300 K, without spin–orbit coupling. The plasma frequency is Drude's, unscreened. All electrons are taken to have one mean free path λ, which isn't calculated. Correlations that make electrons heavier are left out."], "values": {"plasma_frequency_eV": 7.36, "rms_fermi_velocity_1e5_m_per_s": 10.8, "resistivity_times_mean_free_path_1e-16_ohm_m2": 10.3, "lowest_plasma_frequency_eV": 6.6, "highest_plasma_frequency_eV": 7.83, "resistivity_times_mean_free_path_along_best_axis_1e-16_ohm_m2": 9.52, "resistivity_times_mean_free_path_along_worst_axis_1e-16_ohm_m2": 11.8}, "structure": {"cell": {"a": 3.069, "b": 3.229, "c": 6.769}, "sites": [["Mg", "2q", 0, 0, 0.2302], ["Pt", "1f", 0.5, 0.5, 0], ["Ag", "1h", 0.5, 0.5, 0.5]], "relaxed_in": "r²SCAN", "starting_structure": "a calculated one from the Alexandria database"}, "ground_state": {"method": "r²SCAN", "program": "dft", "energy_above_hull_meV_per_atom": 25, "magnetic_order": "none"}, "notes_on_the_results": {"notes": ["The plasma frequency is 7.83 eV along c, 7.58 along b and 6.60 along a, with a root mean square of 7.36. On their own k-mesh, these sums have 0.30 states per eV and atom at the Fermi level.", "The resistivity times λ is 9.52 × 10⁻¹⁶ Ω m² along b, 9.78 along c and 11.8 along a, with a harmonic mean of 10.3.", "The remaining notes are on the crystal's structure and ground state.", "The crystal lies 25 meV per atom above another structure of this formula, one from the Materials Project in space group Fm-3m."]}, "run_times": {"this_property": ["r²SCAN single point with band energies, 4 runs (4 atoms, 648 k-points): from 7 s (bands at 320 k-points) to 13 s (bands at 480 k-points) on 4 vCPUs (AMD EPYC), summing to 37 s.", "r²SCAN single point with band energies (4 atoms, 648 k-points, bands at 1,265 k-points): 7 s on 16 vCPUs (AMD EPYC).", "BoltzTraP2, band interpolation and Boltzmann transport, 3 runs (4 atoms, 4 bands): from 13 s (1,265 irreducible k-points) to 14 s (480 irreducible k-points) on 4 vCPUs (Intel Xeon), summing to 41 s.", "Together these used 7.1 vCPU-minutes."]}}